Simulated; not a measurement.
{"formula": "LiNbO2", "space_group": "P6_3/mmc", "property": "band gap", "method": {"name": "HSE06, without phonons or spin–orbit coupling, but for the values that name the coupling", "program": "dft", "known_error": "In our tests on 25 oxides of early transition metals to which it gave 2 to 4 eV, HSE06 missed the measured gap, mostly an edge of absorption, by 0.4 eV on average, and was usually too wide."}, "values": {"band_gap_eV": 2.41, "gap_type": "direct", "valence_top_at": "Γ", "conduction_bottom_at": "Γ", "least_direct_gap_eV": 2.41, "band_gap_with_spin_orbit_eV": 2.36}, "structure": {"cell": {"a": 2.903, "c": 10.436}, "sites": [["Li", "2a", 0, 0, 0], ["Nb", "2c", "1/3", "2/3", 0.25], ["O", "4f", "1/3", "2/3", 0.6232]], "relaxed_in": "r²SCAN", "starting_structure": "a measured one from the Crystallography Open Database"}, "ground_state": {"method": "r²SCAN", "program": "dft", "energy_above_hull_meV_per_atom": 0, "band_gap_eV": 1.84, "magnetic_order": "none"}, "notes_on_the_results": {"notes": ["The gap with spin–orbit coupling is HSE06's, less the 0.05 eV that the coupling takes from the gap in r²SCAN on this structure."]}, "run_times": {"this_property": ["HSE06 single point with band energies (8 atoms, 192 k-points, bands at 2 k-points): 14 s on 16 vCPUs (AMD EPYC).", "r²SCAN+SOC single point with band energies (8 atoms, 192 k-points, with a search for the band edges): 10 s on 16 vCPUs (AMD EPYC).", "Together these used 6.4 vCPU-minutes.", "Of these, the runs added for a study of the band edges with spin–orbit coupling used 2.7 vCPU-minutes."]}}